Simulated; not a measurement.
{"formula": "La2AgGa3Al4", "space_group": "P-4m2", "property": "optical response and colour of a metal", "method": {"name": "r²SCAN", "program": "dft", "known_error": "In our tests on 21 metals, its reflectance near 633 nm missed the measured one by 4 percentage points in the median, but by 19 to 28 in copper, TiN and AuAl₂, and in an earlier test by 38 in VN."}, "notes": ["The spectrum is that of independent particles, without local fields or spin–orbit coupling. The free electrons' damping isn't calculated, but taken as 0.1 eV. The transitions between bands are smeared by 0.1 eV, and their lifetimes, which would smooth peaks and dips, are left out.", "A reflectance is a flat surface's at normal incidence, and the colour is that of its mirror reflection in daylight. They and ε are means over polarisations. The film is free-standing and has that mean ε, and the sunlight is AM1.5G. The sphere is far smaller than the wavelength, and a value for a range is a mean over photon energy. The dip is the lowest clear local minimum from 390 to 750 nm, and its place is only rough.", "r²SCAN misplaces the f levels of La, so the transitions from or to them are unreliable.", "The lowest plasmon is taken as the first energy at which ε₁ rises through zero with an ε₂ under 2, or under 5 if that zero is sharp. The strongest peak of energy loss can lie far higher. Over 8 eV ε₁ often grazes zero, so the plasmon can be many eV wide, and another zero could have counted. Its energy hasn't been tested against measurement."], "values": {"unscreened_plasma_energy_of_free_electrons_eV": 2.7, "least_unscreened_plasma_energy_over_polarisations_eV": 1.81, "polarisation_of_plasmon_and_onset": "across c", "lowest_plasmon_eV": 13.3, "interband_onset_eV": null, "reflectance_percent": {"450 nm": 57, "550 nm": 59, "633 nm": 60, "650 nm": 60}, "permittivity_at_633_nm": {"ε1": -1.8, "ε2": 29}, "dip_in_reflectance": {"wavelength_nm": 460, "reflectance_percent": 57}, "interband_ε2": {"0.5 eV": 73, "0.75 eV": 52, "1 eV": 49, "1.25 eV": 40, "1.5 eV": 33, "2 eV": 28, "3 eV": 21, "5 eV": 7.1}, "plasmonic_quality_−ε1/ε2_at_633_nm": 0.06, "colour_CIELAB": {"L*": 81, "a*": 0, "b*": 2, "C*": 2}, "sunlight_absorbed_by_an_opaque_piece_percent": 38, "daylight_through_a_10_nm_film_percent": 17, "width_of_hyperbolic_range_eV": 0.0, "absorption_of_a_small_sphere_in_water_um2_per_um3": {"400 to 700 nm": 11, "700 to 1350 nm": 3.9}, "mean_interband_ε2_from_800_to_2500_nm": 47}, "structure": {"cell": {"a": 4.365, "c": 10.775}, "sites": [["La", "2g", 0, 0.5, 0.2501], ["Ag", "1a", 0, 0, 0], ["Ga", "1b", 0.5, 0.5, 0], ["Ga", "2g", 0, 0.5, 0.6355], ["Al", "1c", 0.5, 0.5, 0.5], ["Al", "1d", 0, 0, 0.5], ["Al", "2g", 0, 0.5, 0.8695]], "relaxed_in": "r²SCAN", "starting_structure": "a calculated one from the Alexandria database"}, "ground_state": {"method": "r²SCAN", "program": "dft", "energy_above_hull_meV_per_atom": 13, "magnetic_order": "none"}, "notes_on_the_results": {"notes": ["The free electrons' plasma energy is 2.70 eV (3.1 across c and 1.8 along c). The plasmon is given for light polarised across c, where the crystal conducts best. That polarisation's ε₁ first rises through zero at 0.82 eV, but with an ε₂ of 52 that is too damped to count as a plasmon. The lowest zero that is sharp, or has little loss, is the plasmon at 13.30 eV.", "For light polarised across c, the ε₂ of the transitions between bands is already over 1 at 0.3 eV, the lowest energy that is looked at, so no onset is given. A clear window, in which it stays under 1 just above the plasmon, is looked for only where the plasmon lies under 5 eV.", "The absorption of a small sphere of it in water has no strong, clear peak between 0.5 and 5 eV, but rises to 71 μm² per μm³ by 5 eV. The sphere's plasmon needs ε₁ near −3.5 and a small ε₂.", "From 0.3 eV, the lowest energy that is looked at, to 0.82 eV, ε₁ is negative for one polarisation and positive for another, and that is the widest of several such stretches. But to count as hyperbolic it has to be larger in size than ε₂ in both, and no such range is 0.05 eV wide. Within that stretch it comes nearest at 0.30 eV, where ε is −30 + 142i across c and 46 + 59i along c."]}, "run_times": {"this_property": ["r²SCAN single point with independent-particle optics (10 atoms, 294 k-points, 147-point k-mesh for the optics, 131 bands, k·p interpolation between the k-points): 73 s on 4 vCPUs (AMD EPYC)."]}}